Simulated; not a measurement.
{"subject": "A step of wet etching: the Si–N bond of Si(CH₃)₃–NHSiH₃, attacked in water by HF with H₃O⁺, with 3 further water molecules", "context": "The cluster is a free molecule that stands for one site of SiCN, with no lattice to hold it. The etchant is met in acidified HF. Clusters and etchants are crossed systematically, so this needn't be a workable etch, and one step's rate isn't a film's etch rate.", "cluster_smiles": "C[Si:1](C)(C)[NH:2][SiH3]", "etchant_smiles": "[FH:3].[OH3+]", "numbered_atoms": "1 is the centre, 2 leaves it, and 3 or an atom like it attacks. Protons on N, O, S and halogens are free to move, so the names are of the starting forms.", "total_charge": 1, "method": {"search": "A learned potential (OrbMol-v2), with a correction for the solvent that we fitted to DFT, searched at random for the complexes, intermediates and saddles, with protons passing directly or by way of the other molecules. It kept only paths on which the named etchant breaks the named bond, though a water may bind the centre too, and which leave the cluster's other bonds whole. So an attack by another of the molecules, on another bond or on a capping group may be faster. Most of that search ran on a quicker network that we taught to copy the potential, which then refined the lowest. All structures are closed shells, so no path by way of radicals, or of the solid's own electrons and holes, was searched.", "structures_and_vibrations": "B3LYP-D4 in PySCF, in a C-PCM continuum of water with SMD's radii (but at least 2 Å for metals), then converged the lowest candidates, followed each saddle downhill to both its ends by relaxations in short steps, and gave the vibrations, by differences of its forces. Its basis is def2-SVP on H to F, and def2-TZVP on heavier atoms without the main groups' f functions, with diffuse functions on N, chalcogens and halogens. Every structure, vibration and energy here is from DFT or beyond. ", "energies": "Final energies are single points by PySCF, in the def2-TZVPD basis with density fitting, in SMD's continuum of water at 25 °C, with SMD18's radii for Br and I and at least 2 Å for each metal. Elements past Kr have def2's scalar-relativistic core potentials, and there is no other relativity, no spin–orbit coupling and no counterpoise correction. The second continuum is C-PCM, with 1.2 times the van der Waals radii (1.32 Å for H, and at least 2.4 Å for metals) and no surface tensions. The values in a vacuum are on the same structures. There most ions with two or more negative charges don't bind their last electrons, which only the basis holds in. CCSD(T) is a composite estimate of its basis limit in a vacuum, with ωB97M-V's solvation energy added: Hartree–Fock in quadruple zeta, MP2's correlation extrapolated from triple and quadruple zeta (both by PySCF), and Psi4's DLPNO-CCSD(T) less its local MP2 in triple zeta, with its normal cut-offs, but for a tight one on pairs and looser ones on triples. The bases are jun-cc-pV(n+d)Z for H, B to F and Al to Cl, cc-pwCVnZ for the d block, and aug-cc-pwCVnZ less its highest diffuse shell for the heavier p block, with core potentials from Cu on. The d block's outer cores and the heavier p block's d shells are correlated, and other cores are frozen. On 14 small reactions of ours, the local approximation was 0.014 eV (0.6% of their mean size) from canonical CCSD(T) on average, and at most 0.04 eV (3%), and bound every complex a little too weakly.", "charges_and_bond_orders": "Charges, Wiberg's bond orders (both in intrinsic atomic orbitals) and frontier levels are ωB97M-V's in SMD. Atoms are numbered by their lines in that point's own structure, and angles are in degrees.", "free_energies": "A free energy adds to each method's energy the zero-point and thermal terms of a rigid rotor and harmonic oscillator, with Grimme's free-rotor entropy for soft modes, at 1 mol/L. Each state is the lowest arrangement that was found for it, with no symmetry number or entropy of conformers, so values are for one bond. Changes of conformer and of hydrogen bonds, the moves of protons away from an intermediate's centre or within the reactants' and products' complexes, and a metal's uptake of water are all taken to be fast.", "barriers_and_rates": "The barrier is the largest rise in free energy along the path, from the separate reactants, their complex, or any intermediate that is reached before that rise's top. B3LYP-D4, with estimated thermal terms, judges which minima off the path are so reached. But where such a minimum seemed deep enough to raise the barrier, and its way in lay within about 30 kJ/mol of that top, ωB97M-V at 25 °C settles it for all methods. Every method's barrier is along the path that is lowest by ωB97M-V, which needn't be its own lowest. Rates are Eyring's, with no tunnelling or recrossing. The continuum is that of pure water at 25 °C at every temperature, which is a rough stand-in for a hot or concentrated bath, and its own entropy is counted in the energy. Bringing molecules together costs a gas's entropy here, so a barrier from the separate reactants probably grows too fast with temperature, by roughly 15 kJ/mol in 100 K, and these rates give no reliable activation energy."}, "known_errors": "These calculations missed their check against measurements, in every method. On 31 measured rates of molecules in water, ωB97M-V's barriers are 13 kJ/mol (17%) off on average, which is over a hundredfold in rate. It orders 49 of 53 clearly different pairs of molecules' rates rightly, but its differences are about as far off as the measured ones are large. Against 19 etch rates of Si, Ge and their compounds, each taken as one site's barrier, it's 27 kJ/mol (30%) off, and orders only 16 of 21 clear pairs rightly, so it doesn't predict selectivities. Its 22 activation energies are 30 kJ/mol (51%) too low on average. No molecule tested an oxidation, fluoride's attack on Si, or any bond of Si or Ge but Si–O, and nothing tested HfO₂, ZrO₂, a low-k film or any III–V compound but AlN. For Si–N bonds, ωB97M-V's barriers are 38 kJ/mol (40%) too low on average against six etch rates of silicon nitride, and they wrongly make it faster than silica in dilute HF. In our own tests, three new searches in place of the one, with an earlier and less thorough way of following them up, moved 102 barriers by 4 kJ/mol (6%) on average, 13 of them by over 10, and by at most 26. Converging and vibrating the structures again in a triple-zeta basis on every atom moved 21 smaller cases' barriers by 1.2 kJ/mol (1.4%) on average, and by at most 4. The forces leave out the grid's response. Adding it, on a finer grid, moved 34 structures' free energies by 0.3 kJ/mol on average (0.4% of a typical barrier), and by at most 3.", "separate_reactants": {"about": "The zero of every level is the cluster alone at 1 mol/L, and the etchant together with its waters at 1 mol/L, each in the continuum. That leaves out the coming together of HF and H₃O⁺ from a dilute bath, whose free energy is +21 kJ/mol by ωB97M-V at 1 mol/L, from three waters round each.", "cluster": {"centre": "Si2", "centre's_charge": 1.53, "centre's_neighbours": [{"atoms": "Si2–N5", "group": "NH(Si), which leaves", "length_ang": 1.749, "bond_order": 0.78, "charge": -1.18, "hydrogen_bonds_accepted": 0}, {"atoms": "Si2–C1", "group": "CH₃", "length_ang": 1.871, "bond_order": 0.82, "charge": -0.91, "angle_from_the_leaving_atom": 110}, {"atoms": "Si2–C3", "group": "CH₃", "length_ang": 1.872, "bond_order": 0.82, "charge": -0.91, "angle_from_the_leaving_atom": 110}, {"atoms": "Si2–C4", "group": "CH₃", "length_ang": 1.87, "bond_order": 0.84, "charge": -0.91, "angle_from_the_leaving_atom": 107}], "highest_filled_eV": -9.234, "lowest_empty_eV": 1.017}, "etchant_with_its_waters": {"molecules": "HF + H₃O⁺ + 3 H₂O", "highest_filled_eV": -12.274, "imaginary_modes_counted_as_real_per_cm": ["30i"]}}, "mechanism": "direct: no adduct of the new group was found to lie on the path", "lowest_path_found": [{"point": "the reactants' complex", "molecules": "Si₂C₃H₁₄N⁺ + HF + 4 H₂O", "free_energy_at_25_C_kJ_per_mol": {"ωB97M-V": -8.4, "PBE0-D3(BJ)": -9.3, "r²SCAN-D4": -3.3, "LC-ωPBE-D3(BJ)": -9.1, "ωB97M-V in C-PCM": -13.2}, "energy_without_thermal_terms_by_ωB97M-V_kJ_per_mol": -72.3, "centre": "Si2", "centre's_charge": 1.51, "centre's_neighbours": [{"atoms": "Si2–N5", "group": "NH₂(Si), which leaves", "length_ang": 1.859, "bond_order": 0.6, "charge": -0.95, "hydrogen_bonds_accepted": 0}, {"atoms": "Si2–C1", "group": "CH₃", "length_ang": 1.855, "bond_order": 0.88, "charge": -0.9, "angle_from_the_leaving_atom": 105}, {"atoms": "Si2–C3", "group": "CH₃", "length_ang": 1.854, "bond_order": 0.88, "charge": -0.9, "angle_from_the_leaving_atom": 105}, {"atoms": "Si2–C4", "group": "CH₃", "length_ang": 1.854, "bond_order": 0.88, "charge": -0.89, "angle_from_the_leaving_atom": 105}]}, {"point": "saddle 1", "what": "Between the two ends of its descents, Si2–F7 forms, Si2–N5 breaks and H25 moves from F7 to O8.", "unstable_mode_per_cm": "104i", "that_mode_mostly_changes": ["Si2–F7"], "free_energy_at_25_C_kJ_per_mol": {"ωB97M-V": 18.9, "PBE0-D3(BJ)": 26.7, "r²SCAN-D4": 24.9, "LC-ωPBE-D3(BJ)": 21.7, "ωB97M-V in C-PCM": 24.2}, "energy_without_thermal_terms_by_ωB97M-V_kJ_per_mol": -50.1, "centre": "Si2", "centre's_charge": 1.48, "centre's_neighbours": [{"atoms": "Si2–N5", "group": "NH₂(Si), which leaves", "length_ang": 1.952, "bond_order": 0.5, "charge": -0.92, "hydrogen_bonds_accepted": 0}, {"atoms": "Si2–C1", "group": "CH₃", "length_ang": 1.864, "bond_order": 0.88, "charge": -0.88, "angle_from_the_leaving_atom": 96}, {"atoms": "Si2–C3", "group": "CH₃", "length_ang": 1.866, "bond_order": 0.88, "charge": -0.88, "angle_from_the_leaving_atom": 98}, {"atoms": "Si2–C4", "group": "CH₃", "length_ang": 1.859, "bond_order": 0.88, "charge": -0.88, "angle_from_the_leaving_atom": 98}, {"atoms": "Si2–F7", "group": "F", "length_ang": 2.463, "bond_order": 0.12, "charge": -0.62, "hydrogen_bonds_accepted": 2, "angle_from_the_leaving_atom": 177}], "other_changing_bonds": [{"atoms": "F7–H25", "length_ang": 1.285, "bond_order": 0.29}, {"atoms": "O8–H25", "length_ang": 1.097, "bond_order": 0.54}], "other_imaginary_modes_counted_as_real_per_cm": ["11i"]}, {"point": "the products' complex", "molecules": "SiC₃H₉F + SiH₆N⁺ + 4 H₂O", "free_energy_at_25_C_kJ_per_mol": {"ωB97M-V": -67.2, "PBE0-D3(BJ)": -59.5, "r²SCAN-D4": -58.8, "LC-ωPBE-D3(BJ)": -60.2, "ωB97M-V in C-PCM": -72.0}, "energy_without_thermal_terms_by_ωB97M-V_kJ_per_mol": -131.6, "centre": "Si2", "centre's_charge": 1.64, "centre's_neighbours": [{"atoms": "Si2–N5", "group": "NH₃(Si), which leaves", "length_ang": 3.993, "bond_order": 0, "charge": -0.79, "hydrogen_bonds_accepted": 0}, {"atoms": "Si2–C1", "group": "CH₃", "length_ang": 1.854, "bond_order": 0.85, "charge": -0.92}, {"atoms": "Si2–C3", "group": "CH₃", "length_ang": 1.854, "bond_order": 0.85, "charge": -0.92}, {"atoms": "Si2–C4", "group": "CH₃", "length_ang": 1.855, "bond_order": 0.85, "charge": -0.91}, {"atoms": "Si2–F7", "group": "F", "length_ang": 1.673, "bond_order": 0.57, "charge": -0.57, "hydrogen_bonds_accepted": 2}]}], "barrier": {"at_25_C_kJ_per_mol": {"ωB97M-V": 27.2, "PBE0-D3(BJ)": 36.0, "r²SCAN-D4": 28.2, "LC-ωPBE-D3(BJ)": 30.9, "ωB97M-V in C-PCM": 37.4}, "range_over_the_methods_kJ_per_mol": 10.2, "that_range_as_percent_of_ωB97M-V's_barrier": 37, "by_ωB97M-V_it_runs": "from the reactants' complex to saddle 1", "its_parts_by_ωB97M-V_kJ_per_mol": {"energy_in_a_vacuum": 46.7, "the_continuum": -24.5, "zero_point_energy": 3.2, "thermal_enthalpy": -2.8, "minus_T_times_entropy": 4.6}, "the_same_rise_by_the_structures'_B3LYP-D4_kJ_per_mol": 42.9}, "rates": [{"celsius": 25, "barrier_by_ωB97M-V_kJ_per_mol": 27.2, "log10_of_the_rate_per_second_with_1_mol_per_L_of_etchant_with_its_parts_together": {"ωB97M-V": 8.0, "PBE0-D3(BJ)": 6.5, "r²SCAN-D4": 7.9, "LC-ωPBE-D3(BJ)": 7.4, "ωB97M-V in C-PCM": 6.2}}, {"celsius": 80, "barrier_by_ωB97M-V_kJ_per_mol": 28.6, "log10_of_the_rate_per_second_with_1_mol_per_L_of_etchant_with_its_parts_together": {"ωB97M-V": 8.6, "PBE0-D3(BJ)": 7.4, "r²SCAN-D4": 7.7, "LC-ωPBE-D3(BJ)": 8.2, "ωB97M-V in C-PCM": 7.2}}], "net_reaction": {"about": "That bond's reaction with the neutral reagent, between separate molecules in the continuum with no explicit water, each at 1 mol/L but for water, which is pure. Against eight measured equilibria, ωB97M-V's net reactions are 28 kJ/mol (109%) too favourable for the four in which HF replaces a borate's OH, and 6 (47%) off on average for the rest. Against the NBS tables (Wagman et al., J. Phys. Chem. Ref. Data 11, Suppl. 2, 1982), ωB97M-V in SMD hydrates a lone HF 14 kJ/mol (43%) too weakly, and a water 4 kJ/mol (16%) too strongly, which by itself makes the side with HF too high.", "smiles": "C[Si](C)(C)N[SiH3] + F >> C[Si](C)(C)F + N[SiH3]", "free_energy_at_25_C_kJ_per_mol": {"ωB97M-V": -83.9, "PBE0-D3(BJ)": -78.3, "r²SCAN-D4": -87.9, "LC-ωPBE-D3(BJ)": -78.2, "CCSD(T)": -80.8, "ωB97M-V in C-PCM": -85.0}, "energy_without_thermal_terms_by_ωB97M-V_kJ_per_mol": -78.6}, "other_saddles_or_held_points": {"about": "These are the structures' own B3LYP-D4 energies, with no thermal terms, above the reactants' complex. None is on the paths above.", "list": [{"between": ["the products' complex", "an adduct"], "is_a_saddle": true, "energy_kJ_per_mol": 26.5, "changing_bonds_ang": ["Si–N 2.42"]}]}, "starts_in_the_search": 11286, "series": ["Si–NHSiH₃, with NH₂ or CH₃ on the centre, in which what changes is the number of CH₃ groups on the centre", "Si(CH₃)₃–NHSiH₃ with each etchant"], "structures_ang": {"the separate cluster": ["C 1.220 1.126 -1.463", "Si 0.318 -0.114 -0.391", "C 1.239 -1.742 -0.429", "C -1.441 -0.344 -0.982", "N 0.229 0.483 1.251", "Si -1.137 0.736 2.265", "H 2.236 1.312 -1.075", "H 1.318 0.758 -2.498", "H 0.686 2.090 -1.490", "H 1.328 -2.123 -1.461", "H 2.259 -1.625 -0.025", "H 0.721 -2.505 0.175", "H -1.993 -1.062 -0.353", "H -1.440 -0.737 -2.013", "H -1.998 0.608 -0.987", "H 1.128 0.674 1.697", "H -2.109 1.698 1.678", "H -1.903 -0.513 2.536", "H -0.661 1.278 3.564"], "the reactants' complex": ["C -2.668 1.688 0.215", "Si -1.505 0.551 1.108", "C -1.310 0.939 2.911", "C -1.832 -1.244 0.777", "N 0.163 0.868 0.351", "Si 0.785 2.567 0.168", "F 2.039 -0.758 1.663", "O 0.431 -2.948 -1.404", "O 2.935 0.111 -2.134", "O 0.224 -0.319 -2.214", "O 2.724 -1.877 -0.319", "H -2.436 2.749 0.403", "H -3.698 1.505 0.565", "H -2.640 1.510 -0.872", "H -0.528 0.312 3.367", "H -2.260 0.734 3.433", "H -1.052 1.997 3.076", "H -1.029 -1.875 1.191", "H -1.911 -1.440 -0.303", "H -2.781 -1.543 1.252", "H 0.861 0.304 0.886", "H 0.428 3.300 1.398", "H 0.112 3.124 -1.020", "H 2.245 2.470 -0.012", "H 0.161 0.432 -0.607", "H 1.932 -2.351 -0.675", "H -0.259 -3.206 -0.771", "H 0.512 -3.696 -2.017", "H 3.402 -0.116 -2.953", "H 1.977 0.057 -2.355", "H 0.182 -1.289 -2.048", "H -0.471 -0.118 -2.858", "H 2.909 -1.165 -0.992", "H 2.357 -1.271 0.789"], "saddle 1": ["C 0.227 1.126 -0.445", "Si -1.052 -0.216 -0.638", "C -1.541 -1.306 0.796", "C -1.286 -0.905 -2.349", "N -2.609 0.962 -0.622", "Si -2.797 2.119 0.773", "F 0.905 -1.706 -0.509", "O 2.178 -1.148 1.423", "O 2.836 -0.889 -2.140", "O 4.113 0.004 0.109", "O 0.909 0.464 3.084", "H 1.232 0.767 -0.697", "H -0.015 1.965 -1.118", "H 0.258 1.513 0.585", "H -1.371 -2.359 0.532", "H -2.604 -1.187 1.059", "H -0.940 -1.082 1.689", "H -1.275 -0.091 -3.093", "H -2.259 -1.420 -2.421", "H -0.494 -1.621 -2.602", "H -3.444 0.363 -0.689", "H -2.035 3.327 0.407", "H -4.239 2.396 0.928", "H -2.234 1.451 1.962", "H 1.551 -1.419 0.564", "H 1.671 -0.530 2.035", "H 4.099 0.973 0.119", "H 2.955 -0.634 1.022", "H 3.250 -1.651 -2.571", "H 2.082 -1.260 -1.616", "H 3.758 -0.256 -0.782", "H -2.612 1.498 -1.502", "H 0.026 0.719 2.769", "H 0.752 0.031 3.938"], "the products' complex": ["C 2.528 -0.064 -1.226", "Si 1.035 -1.030 -1.751", "C 1.013 -1.431 -3.561", "C 0.701 -2.499 -0.669", "N -1.584 -0.119 1.122", "Si -2.693 -1.434 1.715", "F -0.266 -0.007 -1.506", "O -0.162 2.703 -0.435", "O 0.874 -0.040 2.408", "O -2.447 2.599 1.212", "O 1.762 2.370 1.491", "H 2.624 0.869 -1.805", "H 3.439 -0.664 -1.391", "H 2.475 0.191 -0.156", "H 1.847 -2.112 -3.803", "H 0.073 -1.930 -3.846", "H 1.128 -0.522 -4.172", "H -0.255 -2.979 -0.933", "H 0.664 -2.210 0.393", "H 1.503 -3.246 -0.791", "H -0.654 -0.113 1.628", "H -3.921 -1.342 0.904", "H -1.971 -2.703 1.510", "H -2.932 -1.140 3.140", "H -1.986 0.840 1.234", "H -0.991 2.730 0.091", "H -0.188 1.843 -0.889", "H -1.353 -0.208 0.120", "H 1.455 -0.714 2.022", "H 1.254 0.827 2.109", "H -3.317 2.830 0.849", "H -2.390 3.075 2.056", "H 1.652 3.082 2.139", "H 1.084 2.548 0.791"]}, "run_times": ["search by a learned potential (OrbMol-v2) plus a model of solvation (34 atoms): 1,019 s on 32 vCPUs (AMD EPYC).", "convergence of saddles, with the descents to their ends, by B3LYP-D4 in C-PCM water, in PySCF, 7 runs (34 atoms): 413 to 1,556 s each on 8 vCPUs (AMD EPYC, Intel Xeon).", "relaxation of the lowest candidates by B3LYP-D4 in C-PCM water, in PySCF, 2 runs (34 atoms): 593 s each on 8 vCPUs (AMD EPYC).", "vibrations by B3LYP-D4 in C-PCM water, in PySCF, 3 runs (34 atoms): 726 to 1,050 s each on 32 vCPUs (AMD EPYC, Intel Xeon).", "search by a learned potential (OrbMol-v2) plus a model of solvation, 3 runs (14 to 19 atoms): 19 to 392 s each on 16 vCPUs (AMD EPYC, Intel Xeon).", "relaxation of the lowest candidates by B3LYP-D4 in C-PCM water, in PySCF, 5 runs (2 to 19 atoms): 12 to 205 s each on 4 vCPUs (AMD EPYC, Intel Xeon).", "vibrations by B3LYP-D4 in C-PCM water, in PySCF (19 atoms): 231 s on 16 vCPUs (AMD EPYC).", "vibrations by B3LYP-D4 in C-PCM water, in PySCF, 4 runs (2 to 15 atoms): 7 to 311 s each on 4 vCPUs (AMD EPYC).", "search by a learned potential (OrbMol-v2) plus a model of solvation, 2 runs (2 to 7 atoms): 11 to 22 s each on 4 vCPUs (AMD EPYC).", "def2-TZVPD single points in PySCF, in four functionals in SMD water, and in ωB97M-V also in C-PCM and a vacuum, 3 runs (34 atoms): 595 to 726 s each on 8 vCPUs (AMD EPYC).", "def2-TZVPD single points in PySCF, in four functionals in SMD water, and in ωB97M-V also in C-PCM and a vacuum, 5 runs (2 to 19 atoms): 11 to 249 s each on 4 vCPUs (AMD EPYC)."]}